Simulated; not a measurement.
{"formula": "YHgTe2", "space_group": "P-1", "property": "relaxed structure and formation energy", "method": {"name": "r²SCAN+rVV10", "program": "dft"}, "notes": ["A learned potential took the relaxation's first steps, and DFT finished it. No distortion of lower symmetry was looked for, except any that an order of spins or orbitals brings, so the crystal may be unstable against one.", "The values with spin–orbit coupling rest on a further run, with no atom moved. All the others leave it out.", "The hull is built from a list of measured and predicted phases of these elements, in the same method. Most of those were relaxed by a learned potential and then loosely by DFT, which in a few left the potential's cell as it was.", "In our tests the cohesive energies of 22 transition metals missed by 0.4 eV per atom on average, and a compound carries its elements' errors in proportion.", "A label such as Te1 counts that element's sites, in the structure's order.", "Our list of phases has no other structure of this formula, so none was compared.", "Without spin–orbit coupling, a narrow gap in r²SCAN+rVV10 of a compound of Sb, Te, Hg or Tl can be too wide as well as too narrow."], "caution": "Some of these results are doubtful; see the notes after them.", "structure": {"cell": {"a": 4.329, "b": 6.126, "c": 10.64, "alpha": 107.48, "beta": 91.61, "gamma": 92.11}, "sites": [["Y", "2i", 0.2318, 0.1955, 0.3898], ["Hg", "2i", 0.1013, 0.6464, 0.941], ["Te", "2i", 0.2455, 0.6935, 0.3905], ["Te", "2i", 0.292, 0.9578, 0.8207]], "relaxed_in": "r²SCAN+rVV10", "before_relaxation": {"source": "a calculated one from the Open Quantum Materials Database", "space_group": "P-1", "cell": {"a": 4.374, "b": 6.156, "c": 10.896, "alpha": 106.31, "beta": 91.2, "gamma": 92.16}, "sites": [["Y", "2i", 0.2338, 0.1998, 0.3909], ["Hg", "2i", 0.0962, 0.6472, 0.9383], ["Te", "2i", 0.2472, 0.6998, 0.3968], ["Te", "2i", 0.2851, 0.9552, 0.8136]]}}, "values": {"formation_energy_eV_per_atom": -1.056, "energy_above_hull_meV_per_atom": 37, "cohesive_energy_eV_per_atom": 3.58, "band_gap_eV": 0.56, "gap_is_direct": false, "least_direct_gap_eV": 1.39, "density_g_per_cm3": 6.73, "volume_Å3_per_atom": 33.59, "magnetic_order": "none", "formation_energy_with_spin_orbit_eV_per_atom": -1.051, "band_gap_with_spin_orbit_eV": 0.49, "least_direct_gap_with_spin_orbit_eV": 1.35, "dimensions_of_bonding": 3, "is_polar": false, "nearest_neighbours_Å": {"Hg–Hg": 2.62, "Hg–Te": 2.71, "Y–Te": 3.05}, "neighbours": {"Y": "6 Te at 3.05 to 3.11 Å [YTe₆ octahedron, angles 83 to 96°]", "Hg": "1 Hg at 2.62 Å and 2 Te at 2.71 and 3.47 Å [2 more Te at 3.75 to 3.83 Å]", "Te1": "4 Y at 3.05 to 3.11 Å", "Te2": "2 Hg at 2.71 and 3.47 Å and 2 Y at 3.05 Å"}, "lowest_mixture_of_other_formulas": [{"formula": "Y2Te3", "space_group": "Fddd", "share_of_atoms": 0.625, "formation_energy_eV_per_atom": -1.685, "structure_is_from": "the Materials Project"}, {"formula": "HgTe", "space_group": "F-43m", "share_of_atoms": 0.25, "formation_energy_eV_per_atom": -0.161, "structure_is_from": "the Materials Project"}, {"formula": "Hg", "share_of_atoms": 0.125}], "energy_above_that_mixture_meV_per_atom": 37}, "notes_on_the_results": {"notes": ["With a gap as narrow as this crystal's, r²SCAN+rVV10 can put the wrong valley lowest, as it does in Ge.", "Through its 6 Te, Y shares edges with 6 Y, and corners with 2 Y (Y–Te–Y 178°). That count leaves out Hg.", "The formation energy is relative to hcp Y (ferromagnetic in r²SCAN+rVV10, unlike the real metal; the moments lower that metal by about 40 meV per Y atom), solid Hg and trigonal Te.", "No moments survive from a start with parallel spins.", "The band gap is indirect, from Γ to the zone-boundary point k = (0.5, 0, −0.5). The least direct gap lies at a point near k = (0.4, 0, 0.27). Here k is in the reciprocal axes of the conventional cell."], "on_the_method": {"known_error": "On compounds with a large volume per atom in our tests, it missed measured formation enthalpies by 0.06 eV per atom and volumes by 1.7% on average. Its competing phases and elements may have used any of our builds. Put on one zero, their energies agreed within 0.13 meV per atom in nine of ten, but about one magnetic run in fifty ended in another state."}}, "run_times": {"relaxation_and_ground_state": ["The learned potential PET-MAD, first guess at the structure, which DFT may not use (8 atoms): 16 s on 4 vCPUs (AMD EPYC).", "r²SCAN+rVV10 single point, 2 runs (8 atoms): 19 s (48 k-points) and 29 s (36 k-points, spin-polarised) on 4 vCPUs (Intel Xeon).", "r²SCAN+rVV10 single point, 2 runs (8 atoms): 13 s (192 k-points) and 13 s (150 k-points) on 16 vCPUs (Intel Xeon).", "r²SCAN+rVV10 relaxation (8 atoms, 80 k-points, 6 steps): 11 s on 16 vCPUs (Intel Xeon).", "r²SCAN+rVV10 single point with band energies, 3 runs (8 atoms, 105 k-points): from 8 s (bands at 15 k-points) to 25 s (bands at 300 k-points) on 16 vCPUs (Intel Xeon), summing to 46 s.", "r²SCAN+rVV10+SOC single point with band energies (8 atoms, 48 k-points, bands at 13 k-points): 13 s on 16 vCPUs (Intel Xeon).", "Together these used 30 vCPU-minutes."]}}